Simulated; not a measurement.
{"material": "amorphous Al₀.₆Si₀.₄O₁.₇ on 4H-SiC", "family": "amorphous insulators on GaN and silicon carbide", "design": {"channel": "4H-SiC", "host": "Al", "guest": "Si", "share": 0.4, "nitrogen": 0}, "what": "one cell of amorphous Al₀.₆Si₀.₄O₁.₇", "formula": "Al26O73Si17", "method": "Quenched from the melt with the learned potential PET-MAD, which also gave the vibrations, and relaxed with its cell in r²SCAN (our DFT code). The gap with vibrations is from one snapshot, so its difference from the gap at rest is noisy. A gap is at Γ. It passes over one filled level for every 20 anions, and up to as many empty ones that are spread over fewer than ten atoms. The optical permittivity is from r²SCAN in VASP.", "check_against_measurements": {"summary": "Barriers for holes were compared with 18 photoemission values from three groups, mostly of simple oxides on GaN. A change of insulator within one group's values was 0.63 eV off, against 1.03 eV for predicting no change, but among the metal oxides alone it was hardly better than predicting no change. Barriers for electrons failed the same check (1.6 eV off, no better than no change), and oxynitrides, the interface's own dipole and the other properties are unchecked.", "properties": {"barrier for holes": {"bar": "missed, with an error in a change of 0.63 eV, where 0.5 was allowed and predicting no change gives 1.03", "least_change_taken_as_resolved": "0.65 eV"}}, "failed": {"barrier for electrons": "an error in a change of 1.63 eV, against a bar of 0.50 and 1.60 for predicting no change"}}, "caveats": ["The hybrid's gaps of these glasses can miss those of real films by about 2 eV either way. Silica's is 9.9 eV against a measured 8.9 (Afanas'ev and Stesmans, 2000), and MgO's barriers on GaN are 2.3 eV for holes and 0.1 for electrons, against a measured 1.2 and 2.8 (Supardan and colleagues, 2019)."], "caution": "Some of these results are doubtful; see the notes after them.", "quench_ps": 14.1, "partly_crystallised": false, "density_g_cm3": 2.431, "optical_permittivity_zz": 2.325, "gap_ev": {"r2scan": 4.564, "hse06": 5.659, "dielectric_dependent_pbe0": 8.269, "dielectric_dependent_pbe0_with_vibrations": 7.881}, "cations": {"Al": {"anions_around": 4.154, "median_bond_angstrom": 1.777}, "Si": {"anions_around": 4.0, "median_bond_angstrom": 1.615}}, "largest_force_left_ev_angstrom": 0.048, "structure_from_learned_potential": {"lattice_angstrom": [[11.684, 0.0, 0.0], [0.0, 11.684, 0.0], [0.0, 0.0, 11.684]], "sites_fractional": [["O", 0.4126, 0.7819, 0.0888], ["O", 0.0151, 0.1085, 0.7729], ["O", 0.0263, 0.9696, 0.0886], ["O", 0.5939, 0.3012, 0.0518], ["Al", 0.2733, 0.2811, 0.6086], ["O", 0.804, 0.1305, 0.7197], ["O", 0.2283, 0.0712, 0.9352], ["Al", 0.047, 0.4204, 0.1815], ["Si", 0.1022, 0.0696, 0.6728], ["Al", 0.6837, 0.9328, 0.4844], ["O", 0.378, 0.2425, 0.1133], ["Al", 0.1028, 0.0235, 0.4354], ["Al", 0.1461, 0.7756, 0.3584], ["O", 0.425, 0.0337, 0.7415], ["Al", 0.8627, 0.7908, 0.6089], ["O", 0.8522, 0.2577, 0.4171], ["Al", 0.8929, 0.0387, 0.0325], ["Si", 0.9296, 0.6504, 0.2743], ["Al", 0.1452, 0.8343, 0.8006], ["Al", 0.6941, 0.5408, 0.6185], ["O", 0.4359, 0.8271, 0.66], ["O", 0.0704, 0.9146, 0.3308], ["O", 0.8158, 0.8529, 0.7464], ["O", 0.8052, 0.6281, 0.3307], ["Al", 0.7474, 0.9997, 0.7539], ["Si", 0.1247, 0.7019, 0.5971], ["O", 0.5612, 0.2274, 0.6793], ["O", 0.6274, 0.7969, 0.4187], ["O", 0.8219, 0.9448, 0.1485], ["O", 0.3911, 0.1989, 0.5304], ["O", 0.2805, 0.363, 0.9448], ["Al", 0.2935, 0.9976, 0.8284], ["O", 0.9877, 0.156, 0.0094], ["Si", 0.5419, 0.4637, 0.4121], ["Si", 0.4845, 0.9496, 0.6357], ["O", 0.5042, 0.3857, 0.5225], ["Si", 0.381, 0.3577, 0.8539], ["Si", 0.8815, 0.8412, 0.8747], ["O", 0.0668, 0.3608, 0.0361], ["O", 0.1785, 0.9652, 0.7315], ["O", 0.8201, 0.8938, 0.5108], ["O", 0.2498, 0.0211, 0.4572], ["O", 0.6164, 0.1944, 0.465], ["O", 0.2026, 0.7237, 0.7156], ["O", 0.9826, 0.3031, 0.2421], ["Al", 0.7584, 0.0625, 0.2299], ["Si", 0.129, 0.4762, 0.4845], ["O", 0.9564, 0.2779, 0.6348], ["O", 0.9186, 0.2937, 0.8524], ["O", 0.4182, 0.632, 0.7959], ["O", 0.7502, 0.1105, 0.059], ["O", 0.2933, 0.8481, 0.8591], ["Si", 0.3501, 0.8491, 0.192], ["Al", 0.7785, 0.804, 0.1018], ["O", 0.7712, 0.6717, 0.5766], ["O", 0.6293, 0.5584, 0.748], ["Si", 0.9577, 0.2052, 0.3318], ["O", 0.8317, 0.7575, 0.9698], ["O", 0.462, 0.8748, 0.2796], ["O", 0.906, 0.7693, 0.1945], ["O", 0.5188, 0.0839, 0.0498], ["Al", 0.7249, 0.2614, 0.1018], ["Al", 0.8956, 0.3615, 0.531], ["O", 0.9783, 0.5485, 0.1959], ["Al", 0.6402, 0.0198, 0.9908], ["O", 0.038, 0.0117, 0.5678], ["O", 0.2193, 0.3735, 0.5087], ["O", 0.6303, 0.0506, 0.8441], ["O", 0.7684, 0.4245, 0.5702], ["O", 0.4507, 0.2274, 0.8942], ["O", 0.2109, 0.4126, 0.1909], ["O", 0.9017, 0.0838, 0.2757], ["O", 0.7097, 0.2049, 0.2427], ["O", 0.1238, 0.5648, 0.5911], ["Al", 0.5494, 0.7577, 0.0442], ["Al", 0.2899, 0.4773, 0.3015], ["Al", 0.5246, 0.1434, 0.7897], ["Si", 0.4887, 0.2178, 0.0349], ["O", 0.6288, 0.9608, 0.6324], ["O", 0.3921, 0.1268, 0.3188], ["Al", 0.9676, 0.9164, 0.2199], ["Si", 0.5946, 0.8505, 0.2924], ["O", 0.4848, 0.4437, 0.8787], ["Al", 0.2275, 0.3125, 0.0735], ["O", 0.003, 0.7548, 0.6338], ["Al", 0.1253, 0.0769, 0.0406], ["O", 0.1906, 0.7709, 0.4996], ["O", 0.1855, 0.1748, 0.1382], ["O", 0.1878, 0.5443, 0.3776], ["Al", 0.7137, 0.6686, 0.4359], ["Si", 0.3689, 0.0817, 0.4451], ["O", 0.0169, 0.829, 0.8666], ["Al", 0.3201, 0.117, 0.1895], ["O", 0.1958, 0.1664, 0.6528], ["O", 0.0017, 0.4342, 0.4574], ["O", 0.2994, 0.9734, 0.1563], ["O", 0.6037, 0.5722, 0.4799], ["O", 0.0212, 0.695, 0.3643], ["O", 0.841, 0.9742, 0.9066], ["O", 0.4312, 0.4915, 0.3337], ["Si", 0.9183, 0.2053, 0.7426], ["O", 0.6434, 0.8744, 0.0147], ["O", 0.8438, 0.332, 0.0565], ["O", 0.6468, 0.7687, 0.1899], ["Al", 0.7048, 0.2754, 0.3759], ["Si", 0.5314, 0.5718, 0.8446], ["Al", 0.3503, 0.75, 0.7542], ["O", 0.2554, 0.7733, 0.2564], ["O", 0.0702, 0.1614, 0.3922], ["O", 0.6392, 0.4018, 0.3387], ["Si", 0.5264, 0.2525, 0.5507], ["O", 0.5746, 0.6427, 0.957], ["O", 0.4655, 0.996, 0.5054], ["O", 0.3449, 0.3386, 0.7248], ["O", 0.6678, 0.9731, 0.3223], ["Si", 0.9544, 0.2924, 0.9854]]}, "structure_after_r2scan": {"lattice_angstrom": [[11.45, -0.051, 0.032], [-0.051, 11.862, -0.203], [0.032, -0.203, 11.809]], "sites_fractional": [["O", 0.4053, 0.7867, 0.0837], ["O", 0.0139, 0.1085, 0.7701], ["O", 0.03, 0.9672, 0.0868], ["O", 0.5963, 0.2981, 0.0553], ["Al", 0.2715, 0.2804, 0.6128], ["O", 0.7998, 0.1296, 0.7224], ["O", 0.2319, 0.0759, 0.9349], ["Al", 0.0478, 0.4194, 0.1837], ["Si", 0.1014, 0.0681, 0.6696], ["Al", 0.6845, 0.9304, 0.4811], ["O", 0.3788, 0.2418, 0.1161], ["Al", 0.0989, 0.0275, 0.4318], ["Al", 0.1426, 0.782, 0.3567], ["O", 0.425, 0.0374, 0.737], ["Al", 0.8651, 0.7935, 0.6055], ["O", 0.8516, 0.2568, 0.4205], ["Al", 0.8941, 0.0353, 0.0366], ["Si", 0.926, 0.65, 0.2667], ["Al", 0.1468, 0.8374, 0.792], ["Al", 0.6965, 0.5464, 0.6189], ["O", 0.4402, 0.8302, 0.6555], ["O", 0.064, 0.9156, 0.3294], ["O", 0.8156, 0.8565, 0.7427], ["O", 0.799, 0.6327, 0.3251], ["Al", 0.7461, 0.999, 0.7516], ["Si", 0.1301, 0.7042, 0.5917], ["O", 0.5617, 0.2291, 0.6818], ["O", 0.6233, 0.7955, 0.4144], ["O", 0.8242, 0.941, 0.1495], ["O", 0.3903, 0.199, 0.5321], ["O", 0.2864, 0.3625, 0.953], ["Al", 0.2941, 0.0018, 0.8256], ["O", 0.9897, 0.1502, 0.0102], ["Si", 0.5432, 0.4592, 0.4193], ["Si", 0.484, 0.9528, 0.6316], ["O", 0.5058, 0.3843, 0.5281], ["Si", 0.3837, 0.3582, 0.8573], ["Si", 0.8804, 0.8441, 0.8706], ["O", 0.0691, 0.3537, 0.0407], ["O", 0.1781, 0.9677, 0.728], ["O", 0.8214, 0.8891, 0.5075], ["O", 0.2491, 0.0209, 0.4495], ["O", 0.6168, 0.1934, 0.4685], ["O", 0.2102, 0.7294, 0.7072], ["O", 0.9872, 0.3076, 0.2508], ["Al", 0.7578, 0.0597, 0.2309], ["Si", 0.1284, 0.4724, 0.491], ["O", 0.9516, 0.2781, 0.6421], ["O", 0.9179, 0.2879, 0.8599], ["O", 0.4222, 0.6412, 0.7994], ["O", 0.7488, 0.104, 0.0647], ["O", 0.2961, 0.8561, 0.853], ["Si", 0.3454, 0.8542, 0.189], ["Al", 0.7764, 0.8032, 0.0953], ["O", 0.773, 0.6741, 0.5736], ["O", 0.6336, 0.5668, 0.749], ["Si", 0.9593, 0.2087, 0.3329], ["O", 0.8293, 0.7608, 0.9617], ["O", 0.4593, 0.8768, 0.277], ["O", 0.9057, 0.7632, 0.1845], ["O", 0.5143, 0.0843, 0.043], ["Al", 0.7238, 0.2537, 0.1103], ["Al", 0.8918, 0.3572, 0.539], ["O", 0.9739, 0.5442, 0.1922], ["Al", 0.6385, 0.0174, 0.9885], ["O", 0.0361, 0.0111, 0.5637], ["O", 0.2198, 0.3742, 0.5195], ["O", 0.6283, 0.0478, 0.8439], ["O", 0.7661, 0.426, 0.5767], ["O", 0.4555, 0.2313, 0.8941], ["O", 0.2129, 0.411, 0.1915], ["O", 0.9023, 0.0926, 0.2699], ["O", 0.702, 0.1982, 0.2467], ["O", 0.1248, 0.5695, 0.5905], ["Al", 0.5452, 0.7599, 0.0436], ["Al", 0.2896, 0.471, 0.305], ["Al", 0.5284, 0.145, 0.7889], ["Si", 0.4883, 0.2168, 0.0333], ["O", 0.631, 0.9635, 0.6285], ["O", 0.3967, 0.1282, 0.32], ["Al", 0.9713, 0.9065, 0.211], ["Si", 0.5931, 0.8484, 0.2902], ["O", 0.4864, 0.4495, 0.8745], ["Al", 0.2292, 0.3086, 0.0763], ["O", 0.0082, 0.7609, 0.631], ["Al", 0.1295, 0.0745, 0.0423], ["O", 0.1942, 0.768, 0.4923], ["O", 0.1853, 0.174, 0.1419], ["O", 0.1826, 0.5324, 0.3807], ["Al", 0.7107, 0.6697, 0.4358], ["Si", 0.3704, 0.0831, 0.4436], ["O", 0.0184, 0.833, 0.862], ["Al", 0.3221, 0.1191, 0.1922], ["O", 0.1953, 0.1641, 0.6492], ["O", 0.9985, 0.4301, 0.469], ["O", 0.297, 0.9773, 0.157], ["O", 0.6035, 0.5713, 0.4836], ["O", 0.0198, 0.6966, 0.3556], ["O", 0.8394, 0.974, 0.9088], ["O", 0.4314, 0.4853, 0.3417], ["Si", 0.9162, 0.2043, 0.7461], ["O", 0.6391, 0.8757, 0.0151], ["O", 0.8454, 0.3221, 0.0664], ["O", 0.6437, 0.7688, 0.1844], ["Al", 0.7032, 0.2711, 0.3781], ["Si", 0.5339, 0.5765, 0.8457], ["Al", 0.3575, 0.7555, 0.7521], ["O", 0.2487, 0.7798, 0.2512], ["O", 0.0709, 0.164, 0.3951], ["O", 0.642, 0.3972, 0.3455], ["Si", 0.5274, 0.2533, 0.5551], ["O", 0.5767, 0.643, 0.9614], ["O", 0.4656, 0.9977, 0.5039], ["O", 0.3416, 0.3362, 0.7312], ["O", 0.6701, 0.9686, 0.3235], ["Si", 0.9551, 0.2839, 0.9908]]}, "notes_on_the_results": {"known_limit": "Against 12 measured cases on GaN and SiC, ten of this method's conduction edges were within about 0.8 eV, as often high as low. MgO's was about 3 eV too low, and that of an oxide of Al and Ti 1.5 eV too high. So a change in the barrier for electrons between insulators was no better than predicting none. "}, "run_times": ["r²SCAN and HSE06 on the channel's crystal in our DFT code (8 atoms): 8 s on 16 vCPUs (Intel Xeon).", "melt, quench and vibrations of the glass with PET-MAD, 6 runs (116 atoms): 2,317 to 2,415 s each on 4 vCPUs (AMD EPYC).", "r²SCAN relaxation of the glass in our DFT code, 6 runs (116 atoms): 118 to 211 s each on 16 vCPUs (AMD EPYC, Intel Xeon).", "levels of the glass in our DFT code, once with HSE06 and twice with dielectric-dependent PBE0, 6 runs (116 atoms): 167 to 314 s each on 16 vCPUs (AMD EPYC, Intel Xeon).", "melt and quench of the insulator on the channel with PET-MAD, 10 runs (288 atoms): 636 to 1,595 s each on 16 vCPUs (AMD EPYC, Intel Xeon).", "r²SCAN relaxation of the stack in our DFT code, 10 runs (384 atoms): 119 to 288 s each on 16 vCPUs (AMD EPYC, Intel Xeon)."]}